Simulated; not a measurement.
{"what": "The passage of one Zn atom through monolayer h-BN with a divacancy.", "series": ["Metals through monolayer h-BN with a divacancy (the metal changes)", "Zn through openings in monolayer h-BN (the opening changes)", "Zn through sheets with a divacancy (the sheet changes)"], "method": "Plane-wave PAW DFT in our DFT code, with a smooth cutoff about 510 eV, Gaussian smearing of 0.01 eV, a dipole correction and a search for lower electronic states at each minimum and top. Structures, and every value that names no other method, are from r²SCAN+rVV10 on Γ alone, at its own lattice constant. The values of HSE06+rVV10, rev-vdW-DF2, RPBE are single points at those structures, and not their own minima or saddles. HSE06's rVV10 has our DFT code's own fitted damping. RPBE has no dispersion. The periodic cell is neutral, with one guest, and the sheet free-standing, with no substrate, metal film or field. Energies are static, with no zero-point or thermal terms, and with collinear spin and no spin–orbit coupling.", "search": "The learned potential PET-MAD-S 1.6 proposed the structures: it dropped the atom on up to ten spots of each face (or of one, where they're alike) and put it at 16 random places in the sheet, all within 2.5 Å of the defect's middle. The minima and tops given here were then relaxed in r²SCAN+rVV10, with every atom free and the cell fixed, the tops by a climbing elastic band. The atom was also dropped into the widest channel in r²SCAN+rVV10 itself. The path is the lowest over all those hops, which may be joined through copies by symmetry. Hops that looked far lower than the highest weren't climbed. No path was tried on which the atom stays behind in place of one of the sheet's, so a lower route may exist.", "lab_check": "The barriers are unchecked, as we found no measured one for a metal's passage through a known opening. Against related measurements, mostly on supported sheets or bulk crystals, r²SCAN+rVV10 missed two of our marks. Taking a top under the free atom's energy plus 0.3 eV as passable, it gave 4 of 5 reported outcomes (3 of them inferred with DFT's help), but not the only one that was blocked, Au at bilayer silica. For K on graphene it gave a binding 46% (0.46 eV) stronger, and a height just over 7% lower, than those on graphite, against marks of 25% and 7%. It met our marks on 6 bond lengths in graphene's holes (1.2% off on average; 4 are EXAFS fits of N-doped carbon powders) and on adatoms' sites and magnetism (5 of 6 right, but not Co's site).", "known_errors": "The search can miss a lower path or minimum. A second one, with other random starts and twice the effort, moved 5 of 58 random cases' barriers by over 0.1 eV: one down by 0.4 eV (53%), and four up by 8 to 14%. Another learned potential led DFT to a barrier over 0.1 eV lower in 2 of 27 (by 4 to 5%), and to such a deeper minimum in 1 of 28 (by 7% of its binding). Cells about twice as large moved 10 barriers by 0.05 eV on average (1.5% of their mean, but 45% of the smallest), and their binding energies by up to 7%, though the cases that depend most on the k-mesh weren't among them. In 4 cases VASP, on the same structures, differed by up to 0.02 eV in the barrier (at most 8%) and up to 0.13 eV in the binding energy (29% of that one).", "definitions": "A minimum counts if the guest has pulled none of the sheet's atoms from its place and lies within 3.3 Å of the defect's axis, or else only where no other was found. A landing is the lowest such one that an atom dropped from that side relaxed into, which can lie within the sheet, or at which the proposed paths stopped at over 0.5 Å from the middle on that side, if the way from there has the same top. A barrier is the path's top over that landing, so it leaves out the energy to get away again afterwards. The binding energy is the free atom's and the empty sheet's, less that of the deepest minimum that counts, which needn't lie on the path. A height is over the sheet's middle plane, as that lies about the atom. The solid metal is hcp Zn.", "empty_sheet": {"cell": "B35N35", "unstrained_lattice_constant_A": 2.499, "faces_are_alike": true, "widest_straight_channel_radius_to_the_nuclei_A": 1.9, "buckling_A": 0.02, "cell_moment_muB": {"r²SCAN+rVV10": 0.0, "HSE06+rVV10": 0.0, "rev-vdW-DF2": 0.0, "RPBE": 0.0}, "highest_filled_and_lowest_empty_level_from_the_upper_vacuum_eV": {"r²SCAN+rVV10": [-6.04, -4.43], "HSE06+rVV10": [-6.59, -4.02]}, "about": "This is the lowest form that was found from starts near the plain cut. One whose atoms have hopped to other sites could be lower.", "largest_move_as_the_opening_relaxed_A": 0.24}, "free_atom_moment_muB": {"r²SCAN+rVV10": 0.0, "HSE06+rVV10": 0.0, "rev-vdW-DF2": 0.0, "RPBE": 0.0}, "outcome": "From above the atom relaxes as far as it does from below, so no barrier was found on the way in. What holds it back is the depth of its minimum. In r²SCAN+rVV10 the opening holds the atom 5.5 eV more tightly than the perfect sheet does, so getting away costs more than passing.", "energies": {"barrier_from_above_eV": {"r²SCAN+rVV10": 0.0}, "binding_energy_eV": {"r²SCAN+rVV10": 5.67, "HSE06+rVV10": 5.58, "rev-vdW-DF2": 4.88, "RPBE": 4.16}, "deepest_minimum_over_the_solid_metal_eV": {"r²SCAN+rVV10": -3.98}, "deepest_minimum_over_an_adatom_on_the_perfect_sheet_eV": {"r²SCAN+rVV10": -5.53, "HSE06+rVV10": -5.44, "rev-vdW-DF2": -4.76, "RPBE": -4.26}}, "agreement": {"binding_energy": "The 4 functionals span 1.51 eV (27% of r²SCAN+rVV10's value), and agree on the sign."}, "landing_from_above": {"height_A": -0.05, "nearest_neighbours_A": {"N": [1.85, 1.85], "B": [2.09, 2.09]}, "guest_hirshfeld_moment_muB": 0.0, "guest_bader_charge_e": 0.74, "largest_move_of_a_sheet_atom_A": 0.31, "cell_moment_muB": {"r²SCAN+rVV10": 0.0, "HSE06+rVV10": 0.0, "rev-vdW-DF2": 0.0, "RPBE": 0.0}, "highest_filled_and_lowest_empty_level_from_the_upper_vacuum_eV": {"r²SCAN+rVV10": [-5.86, -2.43], "HSE06+rVV10": [-6.4, -2.26]}}, "structures": {"about": "Cartesian positions in Å, from r²SCAN+rVV10, of the guest and of 24 of the sheet's atoms about its way.", "cell": [[14.996, 0.0, 0.0], [-7.498, 12.987, 0.0], [0.0, 0.0, 14.0]], "empty": ["B -1.95 2.53 0.00", "N -0.71 1.88 0.00", "N -1.90 3.98 0.00", "B 1.90 -3.95 0.00", "B 0.79 -1.63 0.00", "N 1.93 -2.51 0.00", "B 1.81 0.13 0.00", "N 3.14 -0.41 0.00", "B 0.60 2.41 0.00", "N 1.81 1.63 0.00", "B -0.63 4.66 0.00", "N 0.61 3.90 0.00", "B 3.19 -1.84 0.00", "B 4.37 0.33 0.00", "B 3.07 2.43 0.00", "N -4.39 -0.34 0.00", "B -4.35 -1.78 0.00", "N -3.07 -2.48 0.00", "B -3.17 0.42 0.00", "N -1.98 -0.32 -0.01", "N -3.20 1.85 0.00", "B -0.57 -3.87 0.00", "B -1.79 -1.72 0.00", "N -0.51 -2.38 0.00"], "landing_from_above": ["Zn -0.16 0.09 -0.10", "B -1.83 2.52 -0.07", "N -0.56 1.90 -0.09", "N -1.86 3.98 -0.03", "B 1.86 -3.98 -0.01", "B 0.59 -1.87 -0.05", "N 1.85 -2.51 -0.03", "B 1.91 0.42 -0.04", "N 3.10 -0.34 -0.03", "B 0.64 2.60 -0.03", "N 1.90 1.84 -0.02", "B -0.62 4.71 0.01", "N 0.65 4.03 0.01", "B 3.11 -1.79 -0.03", "B 4.38 0.38 -0.01", "B 3.15 2.55 0.01", "N -4.38 -0.38 -0.04", "B -4.39 -1.82 -0.01", "N -3.16 -2.57 0.00", "B -3.10 0.33 -0.08", "N -1.92 -0.46 -0.11", "N -3.09 1.79 -0.07", "B -0.63 -4.01 0.00", "B -1.94 -1.85 -0.05", "N -0.65 -2.57 -0.04"]}, "run_times": ["relaxation with r²SCAN+rVV10 in our DFT code (2 atoms): 4 s on 8 vCPUs (AMD EPYC).", "starting structures, relaxed by the learned potential PET-MAD-S 1.6 (70 atoms): 67 s on 4 vCPUs (AMD EPYC).", "r²SCAN+rVV10 relaxations in our DFT code, with searches for lower electronic states, 22 runs (70 to 71 atoms): 45 to 201 s each on 16 vCPUs (AMD EPYC, Intel Xeon).", "a search for resting places and paths, by the learned potential PET-MAD-S 1.6 (71 atoms): 153 s on 8 vCPUs (AMD EPYC).", "single points in our DFT code, with searches for lower electronic states, by r²SCAN+rVV10, rev-vdW-DF2, RPBE, 3 runs (1 to 71 atoms): 21 to 96 s each on 16 vCPUs (AMD EPYC).", "HSE06+rVV10 single point in our DFT code, started from r²SCAN+rVV10's, with searches for lower electronic states, 3 runs (1 to 71 atoms): 19 to 25 s each on one H200.", "r²SCAN+rVV10 relaxation of the solid metal in our DFT code (2 atoms): 8 s on 8 vCPUs (AMD EPYC)."]}